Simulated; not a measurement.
{"formula": "C14H28MnN2O12S2", "space_group": "P-1", "property": "magnetic ordering temperature, exchange couplings and magnons", "method": {"name": "r²SCAN+rVV10 fit to collinear orders' energies, with a classical Monte Carlo", "program": "The DFT code and UppASD 6.0.2", "known_error": "On insulators in our tests, it came within a quarter of the measured ordering temperature for 8 of 17, and was mostly too high."}, "notes": ["These values belong to the calculated collinear order, which may well not be the real one, and another order would have others.", "The couplings are from the energies of collinear orders, with the relaxed crystal held. 14 runs were made, in cells of up to 118 atoms. The k-meshes have 12 points.", "The model leaves out anisotropy, which can hold a collinear order against a small gain.", "The Curie–Weiss temperature is much rougher than an ordering temperature, and can have the wrong sign where couplings compete.", "A coupling's neighbours are the number of such pairs that an atom of its first site has, on average.", "With the same couplings, quantum spins S would have mean-field and Curie–Weiss temperatures (S + 1)/S times as large as these classical ones.", "For Cr, Mn, Fe and Ni, r²SCAN's couplings are about 1.2 to 2.2 times too strong (judging by Alaei et al., arXiv:2504.15764). Classical spins order too low, which partly hides that in the temperature.", "The remaining notes are on the crystal's structure and ground state.", "Without a U, the gap in r²SCAN+rVV10 of a compound with moments on an open d shell can be several times too narrow.", "r²SCAN+rVV10 can choose the wrong magnetic order, or give one to a crystal that really has none."], "caution": "Some of these results are doubtful; see the notes after them.", "values": {"curie_temperature_K": null, "mean_field_temperature_K": null, "curie_weiss_temperature_K": -0.61, "model_keeps_the_order": false, "magnon_bandwidth_meV": null, "mean_spins_with_what_they_induce_μB": {"Mn": 5.0}, "chief_couplings": [{"pair": "Mn–Mn", "distance_Å": 6.6, "neighbours": 2, "J_meV": -0.01}, {"pair": "Mn–Mn", "distance_Å": 8.0, "neighbours": 2, "J_meV": -0.07}]}, "structure": {"cell": {"a": 6.599, "b": 7.998, "c": 10.858, "alpha": 81.87, "beta": 78.39, "gamma": 75}, "sites": [["N", "2i", 0.3126, 0.5998, 0.8129], ["H", "2i", 0.001, 0.42, 0.4162], ["H", "2i", 0.0833, 0.2131, 0.6039], ["H", "2i", 0.1637, 0.6829, 0.8299], ["H", "2i", 0.1603, 0.975, 0.297], ["H", "2i", 0.1783, 0.6574, 0.0976], ["H", "2i", 0.2465, 0.4229, 0.7113], ["H", "2i", 0.2998, 0.1524, 0.8842], ["H", "2i", 0.3224, 0.5037, 0.8874], ["H", "2i", 0.3676, 0.7524, 0.0542], ["H", "2i", 0.3864, 0.969, 0.8361], ["H", "2i", 0.4258, 0.6701, 0.8094], ["H", "2i", 0.4272, 0.255, 0.434], ["H", "2i", 0.5131, 0.4448, 0.6764], ["H", "2i", 0.4852, 0.957, 0.3838], ["Mn", "1a", 0, 0, 0], ["C", "2i", 0.06, 0.7776, 0.4338], ["C", "2i", 0.1064, 0.6613, 0.5381], ["C", "2i", 0.1964, 0.884, 0.3779], ["C", "2i", 0.2922, 0.6473, 0.5852], ["C", "2i", 0.3464, 0.5157, 0.6937], ["C", "2i", 0.379, 0.8739, 0.427], ["C", "2i", 0.4278, 0.7553, 0.5295], ["O", "2i", 0.0887, 0.17, 0.1154], ["O", "2i", 0.1222, 0.456, 0.1409], ["O", "2i", 0.2128, 0.7696, 0.0653], ["O", "2i", 0.255, 0.0604, 0.8534], ["O", "2i", 0.3589, 0.2929, 0.9738], ["O", "2i", 0.3951, 0.2023, 0.1926], ["S", "2i", 0.2402, 0.2819, 0.1072]], "relaxed_in": "r²SCAN+rVV10", "starting_structure": "a measured one from the Crystallography Open Database"}, "ground_state": {"method": "r²SCAN+rVV10", "program": "dft", "energy_above_hull_meV_per_atom": 114, "magnetic_order": "ferromagnetic", "kind_of_order_is_decided_in_this_method": false}, "notes_on_the_results": {"notes": ["They are fitted to E = −Σ J e·e over pairs of unit vectors, so a positive J favours parallel spins. There are 4 couplings, out to 10.9 Å, which take in those of longer bonds. Of the couplings, 2 are too small to tell from none, and taken as none. The fit misses the energies by 0.00 meV per spin, where those energies span 0.16 meV per spin. One of the orders lies 0.16 meV per spin below the calculated order.", "All of one atom's couplings add up to: Mn −0.16 meV.", "Cooled in UppASD, the model ends in a spiral or canted state, 0.16 meV per spin below this order. In that state the Mn–Mn pairs at 6.60 Å that are parallel in this order have a mean cosine of −1.00, and the Mn–Mn pairs at 8.00 Å that are parallel in this order have a mean cosine of −1.00.", "In a classical Monte Carlo (UppASD) the cooled state orders at 0.18 K, against 0.61 K in mean field. Since that state isn't the collinear order that was calculated, neither of its temperatures is given as a value. In one direction its order has next to no stiffness, since its layers or chains are hardly coupled or since couplings cancel, and a lone layer or chain of such spins never quite orders. So the Monte Carlo's figure is only an estimate: the temperature at which the order spreads across the finite sample that was simulated, or across one of its layers. Whether and where the real crystal orders would depend on its anisotropy and on quantum fluctuations, which are left out.", "The remaining notes are on the crystal's structure and ground state.", "Its volume ends 6% smaller than in the measured structure from which it began. The calculation leaves out thermal and zero-point expansion.", "The magnetic order is undecided, since the lowest states are too close to rank with confidence."]}, "run_times": {"this_property": ["r²SCAN+rVV10 single point, 14 runs (118 atoms, 12 k-points, spin-polarised): 16 to 25 s each on 16 vCPUs (AMD EPYC), summing to 4.7 min.", "UppASD, classical Heisenberg Monte Carlo temperature scan with the model's ground state (1 spin and 2 couplings per cell, supercells of some thousands of spins): 64 s on 16 vCPUs (AMD EPYC).", "Together these used 93 vCPU-minutes."]}}